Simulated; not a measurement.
{"formula": "Pb4Bi2Te2Se5", "space_group": "R-3m", "property": "orbital make-up of the electronic states", "method": {"name": "r²SCAN+rVV10, with Löwdin's projections of the states", "program": "our DFT code", "known_error": "In our tests on 61 crystals, our DFT code and VASP agreed within 0.05 eV on a centre and 1 point on a share nine times in ten, but another choice of orbitals often changes a share by 10 to 60% of itself, and typically moves a centre by 0.1 eV, or by 0.3 for an early metal's d and 0.7 for a metal's p."}, "notes": ["Our DFT code projects the states on free atoms' orbitals, made orthogonal by Löwdin's method, and our own script averages over energy, so counts and shares are approximate.", "A shell's centre is the mean energy of the middle 80% of its filled states, over all its element's atoms, and its marks are the means around their 10% and 90% points. Its count includes its share of the bonds, so a formally empty shell has one too.", "Energies are from the valence-band top, and states are counted down to −17 eV. A shell may have gaps between its marks, so its centre is a mean and needn't be a level. Weight in a distant band can pull a mark far out, and the centre too.", "The shares of the highest filled and the lowest empty state are means over any states that are degenerate with them. Those within 0.3 eV can differ, since a flatter band nearby can outweigh that state.", "The rest of the states lies in shells that aren't named, such as most elements' outer s, or in no orbital, as between the atoms.", "These states are calculated without spin–orbit coupling, which would split Bi 6p, Pb 6p, Se 4p and Te 5p, and could mix or swap the make-up of the band edges.", "The remaining notes are on the crystal's structure and ground state.", "The ground state's two gaps alone don't show whether spin–orbit coupling has inverted the bands.", "Without spin–orbit coupling, the gap in r²SCAN+rVV10 of a compound of Pb, Bi or Po can be far wider than the real one, as it is in PbTe and Bi₂Te₃.", "With spin–orbit coupling a gap in r²SCAN+rVV10 is usually too narrow, unless the bands are inverted, so it needn't be nearer the real one than the gap without."], "values": {"filled_shells": {"Pb 6s": {"electrons_per_atom": 1.9, "centre_eV": -7.54, "lower_mark_eV": -9.6, "upper_mark_eV": -1.7}, "Pb 6p": {"electrons_per_atom": 1.6, "centre_eV": null, "lower_mark_eV": null, "upper_mark_eV": -1.5}, "Bi 6s": {"electrons_per_atom": 2.0, "centre_eV": -10.73, "lower_mark_eV": -13.1, "upper_mark_eV": -4.6}, "Bi 6p": {"electrons_per_atom": 2.5, "centre_eV": null, "lower_mark_eV": null, "upper_mark_eV": -1.7}, "Te 5s": {"electrons_per_atom": 1.9, "centre_eV": -10.76, "lower_mark_eV": -12.4, "upper_mark_eV": -7.7}, "Te 5p": {"electrons_per_atom": 4.3, "centre_eV": -2.28, "lower_mark_eV": -4.9, "upper_mark_eV": -0.8}, "Se 4p": {"electrons_per_atom": 4.6, "centre_eV": -2.48, "lower_mark_eV": -5.5, "upper_mark_eV": -0.9}}, "shares_within_0.3_eV_of_the_valence_band_top_percent": {"Te 5p": 36, "Se 4p": 36, "Pb 6s": 11, "Bi 6s": 6, "Bi 6p": 5, "Pb 6p": 4, "Te 5s": 1, "the rest": 3}, "shares_within_0.3_eV_of_the_conduction_band_bottom_percent": {"Pb 6p": 44, "Bi 6p": 22, "Te 5p": 9, "Se 4p": 4, "Te 5s": 3, "Bi 6s": 1, "the rest": 17}, "shares_of_the_highest_filled_state_percent": {"Se 4p": 39, "Te 5p": 37, "Pb 6s": 14, "Bi 6s": 7, "Bi 6p": 1, "the rest": 2}, "shares_of_the_lowest_empty_state_percent": {"Pb 6p": 47, "Bi 6p": 26, "Te 5s": 4, "Te 5p": 2, "Se 4p": 1, "Bi 6s": 1, "the rest": 19}}, "structure": {"cell": {"a": 4.326, "c": 73.503}, "sites": [["Pb", "6c", 0, 0, 0.0728], ["Pb", "6c", 0, 0, 0.3091], ["Bi", "6c", 0, 0, 0.4553], ["Te", "6c", 0, 0, 0.1456], ["Se", "3a", 0, 0, 0], ["Se", "6c", 0, 0, 0.2365], ["Se", "6c", 0, 0, 0.3818]], "relaxed_in": "r²SCAN+rVV10", "starting_structure": "a guess, made by putting other elements into another crystal's structure, and relaxing or resizing it with learned potentials"}, "ground_state": {"method": "r²SCAN+rVV10", "program": "our DFT code", "energy_above_hull_meV_per_atom": 0, "magnetic_order": "none"}, "notes_on_the_results": {"notes": ["Part of Pb 6p lies far down, among the s bands, which pull its lower mark down to −12.6 eV, and can pull its centre too, which comes out at −4.02 eV, so neither is given as a value.", "Part of Bi 6p lies far down, among the s bands, which pull its lower mark down to −9.5 eV, and can pull its centre too, which comes out at −3.69 eV, so neither is given as a value."]}, "run_times": {"this_property": ["Our DFT code, r²SCAN+rVV10 single point with density of states (13 atoms, 8×8×8 k-mesh, 15×15×15 k-mesh for the density of states): 54 s on 16 vCPUs (AMD EPYC)."]}}